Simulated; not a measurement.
{"film": "amorphous In–Ga–Zn oxide (In:Ga:Zn = 10:1:1)", "defect": "one added H", "method": "Plane-wave PAW DFT in VASP 6.6.1, with the potentials In_d, Ga_d_GW, Zn, O and H, at 450 eV, in a periodic amorphous cell of about 72 metal atoms, made self-consistent at the one k-point (¼, ¼, ¼). Each run begins with a rough one in PBEsol, which in a charged cell gives a BRMIX warning, as it starts from neutral atoms. Every run is a single point at a structure that r²SCAN relaxed in our DFT code, in a cell that a learned potential had quenched. A defect's structure is a minimum from a search about one site. It needn't be the lowest there, nor its charge the stable one. The cell has one defect for about 100 O, and a uniform background cancels any charge. Its O are matched to the perfect film's by the least movement, which also names any vacant site, and a distance from the defect is from the nearest of that site and its H. The O K edge is the absorption of X-rays by one O's 1s electron, in the dipole approximation, as the mean of three polarisations. The cell is made self-consistent, without spin, with a whole 1s electron or half of one taken from that O and from the cell, in the meta-GGA r²SCAN or LAK. With that density held, the empty levels are found at four special k-points. A line's energy is its level, plus the cost in total energy of the whole hole in the same functional, plus one constant for each method, which puts crystalline ZnO's highest peak at 537.6 eV, the median of seven published spectra, which span 1.1 eV. Lines are Gaussians, 1 eV wide at half height, and there are no vibrations or excitations of a second electron. Everything is for 528 to 548 eV. The edge is where the cross-section first reaches 0.25 Mb, the mean energy is weighted by it, and a peak is a maximum that stands out by 3% of the highest. An initial-state shift is the depth of r²SCAN's 1s level with no hole, less the mean in the perfect cell. For that, the levels of the half of the atoms that lie furthest from the defect are aligned with the perfect cell's. The O is the hydroxyl's, or at a vacancy the one within 4 Å whose level the vacancy changes most, up or down. It's compared with the O at the same site of the perfect film. A film's spectrum would be the mean over all its O. The initial-state shifts aren't corrected for the charged defect's periodic images or background. In, Ga and Zn count as bonded to O within 2.65, 2.35 and 2.5 Å, and to H within 2.45, 2.2 and 2.25, and H to O within 1.3.", "film's_making": "The film is modelled by 7 cubic, periodic and stoichiometric cells of 177 atoms, with no surface and no hydrogen of their own. A learned potential cooled each from a melt, at 30 K/ps from 1,900 to 700 K, at no pressure. Most compositions were cooled more slowly, but those like this one then tend to crystallise. 1 more of this film's cells was dropped for beginning to crystallise. r²SCAN relaxed the cells to zero pressure, though a cube keeps a shear stress of about 1 GPa, and aged them: it put a vacancy (neutral, and +2) or a proton at each O, or a hydride beside each metal atom, relaxed, undid that and relaxed again, and kept any form that was over 0.04 eV lower with no O–O or metal–metal bond. A wider search can still find lower ones. A sputtered or ALD film isn't made so, and its structure may differ.", "known_errors": "At three sites in r²SCAN with a whole hole, a 3×3×3 mesh in place of the four k-points changed the cross-section by 1% on average, and moved the edge and peaks by at most 0.1 eV, though a faint peak can come or go. No larger cell was tried, and no second code has repeated a spectrum.", "lab_check": "Six measured peaks of crystalline β-Ga₂O₃, In₂O₃ and Mg(OH)₂ were compared with our nearest ones. On the scale that we had fixed beforehand, from the highest peaks of ZnO and MgO, r²SCAN's with a whole hole were 1.0 eV off on average, or 30% of the peaks' spacing, which misses our bar of 15%. That matched different peaks of MgO, so after seeing the spectra we set the scale here on ZnO alone. On it the miss is 0.5 eV (15%) with a whole hole in either functional, which is no fresh test. Half a hole does as well on the oxides, but gives no separate first peak in the hydroxide. The heights weren't checked, and we found no measured spectrum of a film like these or of a defect.", "series": "O K edges: added H atoms in amorphous In–Ga–Zn oxide (In:Ga:Zn = 10:1:1)", "cell": {"name": "cell 6, site 79", "atoms_with_no_defect": "In60 Ga6 Zn6 O105", "side_Å": 13.31, "film's_density_g/cm³": 6.57}, "charge": "+1", "hydrogen_is": "a hydroxyl", "atoms_within_4_Å_of_the_defect_or_described_below,_by_their_numbers_in_this_cell,_xyz_in_Å": "H 177: 0.00 0.00 0.00; O 126: 0.69 0.19 -0.65; O 94: -1.33 -1.65 -0.15; O 88: 1.14 -1.20 1.83; In 55: 2.34 -0.97 0.13; In 26: 1.03 2.34 -0.20; O 79: -1.16 2.28 -0.36; In 39: -0.21 -1.70 -1.94; O 174: 0.55 1.72 1.89; In 9: -0.82 -2.05 1.79; In 46: -1.58 1.82 1.98; O 108: -1.87 -0.38 2.61; O 149: 1.52 -2.64 -1.16; In 1: -2.19 1.53 -2.04; O 82: 0.48 -0.33 -3.36; In 50: 1.72 0.40 3.10; O 137: 2.70 2.32 -1.38; O 134: 3.95 0.34 0.30; O 173: -2.20 -2.02 -2.65", "about_this_form": ["The film doesn't go back once this defect is undone, so its changes include a lasting rearrangement."], "O": "atom 126", "is": "a hydroxyl's O", "neighbours_(and_how_many_O_each_metal_has)": "In at 2.16 Å (6 O), In at 2.22 Å (5 O), In at 2.46 Å (6 O); H at 0.970 Å", "from_the_defect_Å": 0.97, "in_the_perfect_film": "Ga at 2.00 Å (5 O), In at 2.09 Å (5 O), In at 2.15 Å (5 O), In at 2.36 Å (6 O)", "moved_from_there_Å": 0.49, "initial-state_shift_in_r²SCAN_eV": 0.85, "of_which_the_change_from_the_perfect_film_eV": 0.91, "absorption_in_the_perfect_film": {"cross-section_in_Mb_at_every_0.5_eV_from_528_eV": {"r²SCAN, whole hole": "0.00 0.00 0.00 0.00 0.01 0.03 0.11 0.25 0.41 0.60 0.84 1.01 0.95 0.72 0.53 0.45 0.47 0.53 0.61 0.70 0.75 0.79 0.78 0.78 0.77 0.68 0.57 0.53 0.53 0.52 0.50 0.47 0.41 0.34 0.30 0.28 0.27 0.26 0.25 0.25 0.26", "r²SCAN, half a hole": "0.00 0.00 0.00 0.01 0.03 0.09 0.18 0.29 0.41 0.60 0.86 1.08 1.02 0.79 0.59 0.50 0.52 0.59 0.72 0.81 0.84 0.86 0.89 0.98 0.95 0.82 0.72 0.69 0.68 0.66 0.64 0.58 0.50 0.43 0.39 0.36 0.33 0.30 0.29 0.30 0.29", "LAK, whole hole": "0.00 0.00 0.00 0.00 0.01 0.04 0.13 0.27 0.40 0.58 0.80 0.96 0.91 0.70 0.51 0.44 0.47 0.53 0.62 0.69 0.71 0.75 0.75 0.74 0.73 0.64 0.54 0.50 0.50 0.50 0.49 0.47 0.41 0.34 0.30 0.28 0.27 0.26 0.24 0.25 0.26"}, "peaks_in_eV_(and_Mb)": {"r²SCAN, whole hole": "533.6 (1.02), 538.7 (0.79)", "r²SCAN, half a hole": "533.6 (1.10), 539.7 (0.99)", "LAK, whole hole": "533.6 (0.97), 538.7 (0.76)"}, "edge_eV": {"r²SCAN, whole hole": 531.49, "r²SCAN, half a hole": 531.32, "LAK, whole hole": 531.43}, "mean_energy_eV": {"r²SCAN, whole hole": 538.49, "r²SCAN, half a hole": 538.69, "LAK, whole hole": 538.49}}, "absorption_with_the_defect": {"cross-section_in_Mb_at_every_0.5_eV_from_528_eV": {"r²SCAN, whole hole": "0.00 0.00 0.00 0.00 0.00 0.00 0.00 0.01 0.02 0.08 0.20 0.36 0.57 0.91 1.33 1.42 1.13 0.84 0.63 0.58 0.57 0.61 0.72 0.81 0.86 0.79 0.76 0.84 0.79 0.62 0.48 0.42 0.41 0.42 0.41 0.41 0.36 0.29 0.27 0.29 0.29", "r²SCAN, half a hole": "0.00 0.00 0.00 0.00 0.00 0.00 0.00 0.02 0.05 0.13 0.22 0.33 0.49 0.67 0.84 0.91 0.90 0.87 0.81 0.77 0.74 0.78 0.86 0.96 0.95 0.88 0.99 1.11 1.02 0.82 0.67 0.61 0.60 0.56 0.55 0.50 0.40 0.35 0.36 0.37 0.35", "LAK, whole hole": "0.00 0.00 0.00 0.00 0.00 0.00 0.00 0.01 0.02 0.07 0.18 0.35 0.54 0.93 1.40 1.45 1.10 0.83 0.63 0.56 0.55 0.57 0.67 0.75 0.83 0.80 0.72 0.78 0.79 0.65 0.51 0.43 0.41 0.41 0.41 0.40 0.37 0.29 0.26 0.27 0.28"}, "peaks_in_eV_(and_Mb)": {"r²SCAN, whole hole": "535.3 (1.45), 540.0 (0.86), 541.6 (0.85)", "r²SCAN, half a hole": "535.5 (0.92), 539.7 (0.98), 541.5 (1.11)", "LAK, whole hole": "535.3 (1.51), 540.1 (0.84), 541.8 (0.81)"}, "edge_eV": {"r²SCAN, whole hole": 533.16, "r²SCAN, half a hole": 533.14, "LAK, whole hole": 533.21}, "mean_energy_eV": {"r²SCAN, whole hole": 539.25, "r²SCAN, half a hole": 539.9, "LAK, whole hole": 539.25}}, "change_from_the_perfect_film_eV": {"edge": {"r²SCAN, whole hole": 1.67, "r²SCAN, half a hole": 1.82, "LAK, whole hole": 1.79}, "mean energy": {"r²SCAN, whole hole": 0.77, "r²SCAN, half a hole": 1.21, "LAK, whole hole": 0.76}}, "run_times": ["r²SCAN ground state, with core levels and field gradients, in VASP, 2 runs (177 to 178 atoms): 537 to 793 s each on 16 vCPUs (AMD EPYC).", "r²SCAN single point with a core hole, and its absorption at that density, in VASP, 2 runs (177 to 178 atoms): 2,089 to 3,038 s each on 16 vCPUs (AMD EPYC).", "r²SCAN single point with half a core hole, and its absorption at that density, in VASP, 2 runs (177 to 178 atoms): 1,757 to 2,251 s each on 16 vCPUs (AMD EPYC, Intel Xeon).", "LAK single point with a core hole, and its absorption at that density, in VASP, 2 runs (177 to 178 atoms): 2,099 to 2,913 s each on 16 vCPUs (AMD EPYC).", "LAK ground state, with core levels and field gradients, in VASP, 2 runs (177 to 178 atoms): 716 to 1,147 s each on 16 vCPUs (AMD EPYC, Intel Xeon)."]}